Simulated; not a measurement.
{"formula": "NiIr4CuGa2", "space_group": "P4/mmm", "property": "orbital make-up of the electronic states", "method": {"name": "r²SCAN, with Löwdin's projections of the states", "program": "our DFT code", "known_error": "In our tests on 61 crystals, our DFT code and VASP agreed within 0.05 eV on a centre and 1 point on a share nine times in ten, but another choice of orbitals often changes a share by 10 to 60% of itself, and typically moves a centre by 0.1 eV, or by 0.3 for an early metal's d and 0.7 for a metal's p."}, "notes": ["Our DFT code projects the states on free atoms' orbitals, made orthogonal by Löwdin's method, and our own script averages over energy, so counts and shares are approximate.", "A shell's centre is the mean energy of the middle 80% of its filled states, over all its element's atoms, and its marks are the means around their 10% and 90% points. Its count includes its share of the bonds, so a formally empty shell has one too.", "Energies are from the Fermi level, and states are counted down to −12 eV, or −17 for Ga 4s and Ga 4p. A shell may have gaps between its marks, so its centre is a mean and needn't be a level. Weight in a distant band can pull a mark far out, and the centre too.", "Densities of states are of both spins, and are converged to about 5%, except beside narrow peaks and in dips. Those at the Fermi level are averaged over about 0.1 eV, so beside a steep edge they take in its tail.", "The rest of the states lies in shells that aren't named, such as most elements' outer s, or in no orbital, as between the atoms. Most metals' empty p shells aren't projected on, so their neighbours' counts and shares take in part of that weight.", "These states are calculated without spin–orbit coupling, which would split Ir 5d.", "The remaining notes are on the crystal's structure and ground state.", "r²SCAN can give a metal moments that are too large, or that the real one lacks, and can choose the wrong order."], "structure": {"cell": {"a": 4.216, "c": 5.97}, "sites": [["Ni", "1a", 0, 0, 0], ["Ir", "4i", 0, 0.5, 0.2472], ["Cu", "1d", 0.5, 0.5, 0.5], ["Ga", "1b", 0, 0, 0.5], ["Ga", "1c", 0.5, 0.5, 0]], "relaxed_in": "r²SCAN", "starting_structure": "a calculated one from the Open Quantum Materials Database"}, "values": {"filled_shells": {"Ni 3d": {"electrons_per_atom": 8.6, "centre_eV": -2.65, "lower_mark_eV": -4.8, "upper_mark_eV": -1.0}, "Ir 5d": {"electrons_per_atom": 8.1, "centre_eV": -3.0, "lower_mark_eV": -5.6, "upper_mark_eV": -0.7}, "Cu 3d": {"electrons_per_atom": 9.7, "centre_eV": -2.64, "lower_mark_eV": -4.5, "upper_mark_eV": -0.9}, "Ga 4s": {"electrons_per_atom": 1.2, "centre_eV": -7.88, "lower_mark_eV": -10.0, "upper_mark_eV": -2.6}, "Ga 4p": {"electrons_per_atom": 2.4, "centre_eV": -4.68, "lower_mark_eV": -7.5, "upper_mark_eV": -1.5}}, "states_at_the_fermi_level_per_eV_per_atom": 0.46, "mean_states_per_eV_per_atom_in_ranges_from_the_fermi_level": {"−1.5 to 0 eV": 0.98, "−0.3 to 0 eV": 0.64, "0 to 0.3 eV": 0.51, "0 to 1.5 eV": 0.4}, "shares_at_the_fermi_level_percent": {"Ir 5d": 62, "Ni 3d": 14, "Cu 3d": 12, "Ga 4p": 5, "Ga 4s": 1, "the rest": 6}, "states_at_the_fermi_level_per_eV_per_atom_of_its_element": {"Ni 3d": 0.53, "Ir 5d": 0.57, "Cu 3d": 0.42, "Ga 4s": 0.02, "Ga 4p": 0.098}}, "ground_state": {"method": "r²SCAN", "program": "our DFT code", "energy_above_hull_meV_per_atom": 46, "magnetic_order": "ferromagnetic"}, "notes_on_the_results": {"notes": ["Within 1.5 eV of the Fermi level the density of states, per eV and atom and averaged over about 0.1 eV, is highest (1.47) at the lower end of that range. Within 1.5 eV of the Fermi level it is lowest (0.16) at +1.15 eV."]}, "run_times": {"this_property": ["Our DFT code, r²SCAN single point with density of states (8 atoms, 486 k-points, 2,816-point k-mesh for the density of states, spin-polarised): 40 s on 16 vCPUs (AMD EPYC)."]}}